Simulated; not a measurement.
{"formula": "La3PdAg", "space_group": "P-1", "property": "relaxed structure and formation energy", "method": {"name": "r²SCAN", "program": "dft", "known_error": "On alloys and other crystals with few anions or none in our tests, it missed measured formation enthalpies by 0.05 eV per atom and volumes by 1.5% on average. Its competing phases and elements may have used any of our builds. Put on one zero, their energies agreed within 0.13 meV per atom in nine of ten, but about one magnetic run in fifty ended in another state."}, "notes": ["DFT took every step of the relaxation. No distortion of lower symmetry was looked for, except any that an order of spins or orbitals brings, so the crystal may be unstable against one.", "The hull is built from a list of measured and predicted phases of these elements, in the same method. Most of those were relaxed by a learned potential and then loosely by DFT, which in a few left the potential's cell as it was.", "In our tests the cohesive energies of 22 transition metals missed by 0.4 eV per atom on average, and a compound carries its elements' errors in proportion.", "The states at the Fermi level are averaged over about 0.1 eV.", "A label such as La1 counts that element's sites, in the structure's order.", "The formation energy is relative to double hcp La, fcc Pd (ferromagnetic in r²SCAN, unlike the real metal; the moments lower that metal by about 10 meV per Pd atom) and fcc Ag.", "Our list of phases has no other structure of this formula, so none was compared."], "caution": "Some of these results are doubtful; see the notes after them.", "values": {"formation_energy_eV_per_atom": -0.398, "energy_above_hull_meV_per_atom": 60, "cohesive_energy_eV_per_atom": 4.15, "band_gap_eV": 0.0, "states_at_fermi_level_per_eV_per_atom": 0.85, "unenhanced_sommerfeld_coefficient_mJ_per_K2_per_mol_of_atoms": 2.0, "density_g_per_cm3": 7.22, "volume_Å3_per_atom": 29.03, "magnetic_order": "none", "dimensions_of_bonding": 3, "is_polar": false, "nearest_neighbours_Å": {"Ag–Ag": 2.87, "Pd–Pd": 2.93, "La–Pd": 2.96}, "neighbours": {"La1": "2 Pd at 3.16 and 3.19 Å, 3 Ag (1 at 3.23, 1 at 3.30 and 1 at 3.50 Å) and 8 La at 3.39 to 4.05 Å", "La2": "3 Pd (1 at 2.97, 1 at 3.07 and 1 at 3.14 Å), 2 Ag at 3.08 and 3.68 Å and 7 La at 3.55 to 3.96 Å", "La3": "2 Pd at 2.96 and 2.97 Å, 3 Ag (1 at 3.19, 1 at 3.49 and 1 at 3.59 Å) and 7 La at 3.39 to 3.94 Å", "Pd": "1 Pd at 2.93 Å and 7 La at 2.96 to 3.19 Å", "Ag": "1 Ag at 2.87 Å and 8 La at 3.08 to 3.68 Å"}, "lowest_mixture_of_other_formulas": [{"formula": "La7Pd3", "space_group": "P6_3mc", "share_of_atoms": 0.5, "formation_energy_eV_per_atom": -0.534, "structure_is_from": "the Materials Project"}, {"formula": "LaAg", "space_group": "Pnma", "share_of_atoms": 0.4, "formation_energy_eV_per_atom": -0.268, "structure_is_by_analogy": true}, {"formula": "LaPd", "space_group": "Cmcm", "share_of_atoms": 0.1, "formation_energy_eV_per_atom": -0.844, "structure_is_from": "the Materials Project"}], "energy_above_that_mixture_meV_per_atom": 60, "lower_form_from_a_second_start": {"space_group": "P-1", "cell": {"a": 6.574, "b": 6.584, "c": 8.825, "alpha": 88.97, "beta": 116.33, "gamma": 115.58}, "sites": [["La", "2i", 0.1354, 0.1974, 0.335], ["La", "2i", 0.3341, 0.8115, 0.1387], ["La", "2i", 0.274, 0.4906, 0.7648], ["Pd", "2i", 0.1983, 0.2032, 1.0007], ["Ag", "2i", 0.3003, 0.7977, 0.4994]]}}, "structure": {"cell": {"a": 5.814, "b": 6.769, "c": 8.44, "alpha": 97.83, "beta": 101.67, "gamma": 113.18}, "sites": [["La", "2i", 0.0549, 0.1891, 0.3322], ["La", "2i", 0.2999, 0.8154, 0.1204], ["La", "2i", 0.3152, 0.4582, 0.7407], ["Pd", "2i", 0.2243, 0.1965, 0.9951], ["Ag", "2i", 0.3629, 0.7657, 0.482]], "relaxed_in": "r²SCAN", "before_relaxation": {"source": "a calculated one from the Alexandria database", "space_group": "P-1", "cell": {"a": 5.811, "b": 6.696, "c": 8.563, "alpha": 97.89, "beta": 101.67, "gamma": 113.1}, "sites": [["La", "2i", 0.0544, 0.1811, 0.3303], ["La", "2i", 0.2996, 0.8108, 0.1166], ["La", "2i", 0.3133, 0.4602, 0.7375], ["Pd", "2i", 0.2247, 0.2014, 0.9967], ["Ag", "2i", 0.3549, 0.7612, 0.4769]]}}, "notes_on_the_results": {"notes": ["Started from a learned potential's guess instead, DFT relaxes the crystal into another form, with space group P-1 and 30.16 Å³ per atom, which is 4 meV per atom lower. That form is antiferromagnetic, with moments of up to 0.14 μB within atomic spheres.", "Neighbours in that form: La1 has 2 Pd at 3.15 and 3.17 Å, 4 Ag (2 at 3.31 to 3.34 and 2 at 3.74 to 3.76 Å) and 6 La at 3.82 to 4.02 Å. La2 has 4 Pd (2 at 3.11 to 3.14 and 2 at 3.80 to 3.82 Å), 2 Ag at 3.28 Å and 10 La at 3.71 to 4.27 Å. La3 has 2 Pd at 2.85 Å, 2 Ag at 3.08 Å and 9 La at 3.71 to 4.09 Å. Pd has 1 Pd at 2.81 Å and 8 La (6 at 2.85 to 3.17 and 2 at 3.80 to 3.82 Å). Ag has 1 Ag at 2.82 Å and 8 La (6 at 3.08 to 3.34 and 2 at 3.74 to 3.76 Å).", "The other values and the later notes are of the crystal, and not of that form.", "No lower state came from starting with parallel or opposed spins."]}, "run_times": {"relaxation_and_ground_state": ["The learned potential PET-MAD, first guess at the structure, which DFT may not use (10 atoms): 13 s on 4 vCPUs (AMD EPYC).", "r²SCAN single point, 2 runs (10 atoms, 40 k-points, spin-polarised): 51 to 52 s each on 4 vCPUs (AMD EPYC).", "r²SCAN single point, 55 runs: from 9 s (10 atoms, 120 k-points, light settings) to 1.9 min (20 atoms, 168 k-points, spin-polarised) on 16 vCPUs, summing to 39 min.", "r²SCAN relaxation, 5 runs: from 24 s (10 atoms, 144 k-points, 4 steps) to 3.6 min (20 atoms, 168 k-points, spin-polarised, 5 steps) on 16 vCPUs (AMD EPYC), summing to 7.8 min.", "r²SCAN single point with band energies (10 atoms, 168 k-points, bands at 454 k-points): 28 s on 16 vCPUs (AMD EPYC).", "Together these used 13 vCPU-hours."]}}